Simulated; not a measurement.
{"stack_from_the_bottom_up": "RhAl(110) | about 7.5 F atoms per nm² | RhAl(110)", "subject": "The electrical resistance and the adhesion of a join that holds foreign atoms, such as an etch, a precursor or the air leaves, as at the floor of a via in a chip's wiring.", "series": ["Conductors on both sides of about 7.5 F atoms per nm² (what changes is the conductor)", "About 7.5 foreign atoms per nm² between two crystals of RhAl(110) (what changes is their element)"], "method": {"structure": "Plane-wave PAW r²SCAN in our DFT code, at 0 K, with a smooth cutoff centred on 570 eV and no spin–orbit coupling. The slab has 109 atoms and 63 Å², with vacuum beyond it and a dipole correction. Its crystals share one plane lattice, at which each bulk was relaxed along the normal. Each lead's outer planes keep that bulk's spacing, and the upper ones move as one block. The rest was relaxed with 12 k-points in the plane and 0.2 eV of Gaussian smearing, without spin.", "search": "The learned potentials PET-MAD-XS and PET-MAD proposed forms, in 2,430 relaxations and short anneals. Those varied each crystal's translation and twin, the foreign atoms' places, those of a compound's unlike atoms, and the number of each lead's atoms at its face (by whole formula units), which come from or go to its bulk. The first, independent searches ended 0.07, 0.11, 0.11 and 0.15 J/m² over PET-MAD's lowest, and others went on from their forms, so a lower one may well exist. r²SCAN relaxed 13 forms, and the lowest that kept both leads' crystals whole is given, whose start PET-MAD had put 0.11 J/m² over its own. The faces, their orientation and the repeat were chosen, and the foreign atoms were kept at the join and from forming a gas's molecules, so their loss wasn't tried.", "resistance": "Landauer transmission at zero bias between two semi-infinite perfect crystals, from plane-wave PAW DFT in our DFT code, in r²SCAN, PBEsol and LAK (the meta-GGA of Lebeda, Aschebrock and Kümmel), all on one structure. The junction's potential comes from a slab of 209 atoms, with about 15 Å or more of each crystal, k-points that span 38 Å or more, a Gaussian smearing of 0.1 eV and no search for lower electronic states. Each crystal's potential comes from a bulk run of its own. The plane waves fade out smoothly around 570 eV in r²SCAN, 510 eV in PBEsol and 570 eV in LAK. The conductance per area, G, is averaged over the electrons' energies at 300 K, with the atoms at rest, and is summed over 86 inequivalent k-points in r²SCAN, on a fixed mesh of 14×12. With G₁ and G₂ the perfect crystals' ballistic conductances, the specific resistance is 1/G − (1/G₁ + 1/G₂)/2, a formula that takes the arriving electrons' directions to be randomised. 1 fΩ m² is 10⁻¹⁵ Ω m².", "adhesion": "The work of separation is the least that was found for a cut at the join, with the foreign atoms free to take any place on either face, so a fast crack may need more. The leads' atoms only relax after each such move, though that can rebuild a face. None comes from or goes to the bulk on parting, so the faces keep any vacancies of the join. The potentials relaxed 1,645 partings, and r²SCAN their best 6. Those came from two independent searches, whose works differed by 0.43 J/m² (26.6%). They tried other places for the foreign atoms only in cuts that ran among them or within about a plane of the nearest, though then from any depth, and only relaxed the other cuts. Each half keeps the stack's plane lattice, and was shaken and relaxed by r²SCAN, with no other search for reconstructions. The energies are single points with 26 k-points and 0.15 eV of smearing, extrapolated to none, each with a search for lower electronic states, which tries other magnetic orders in r²SCAN only. PBEsol and RPBE use r²SCAN's structures, scaled evenly to their own mean volume of the two leads."}, "checks_and_errors": {"resistance": "This method missed its lab check. On sharp joins of 27 pairs of elemental metals, the main method differed from the resistances measured in cold, mostly sputtered multilayers by a factor of 1.8 on average, with 16 too high, and several off by over threefold. A magnet counted by a quarter of the sum of its two spins' resistances. Without the 4 pairs that mix most in those samples the mean factor was 1.6. Where two pairs' measurements differ by over 75%, it ordered them rightly 83% of the time. Through a layer of h-BN it was many orders of magnitude under the one measurement, whose transferred sheet may not have been in clean contact. We found no usable measurement for a conducting liner, a residue or a compound's join. As a second code, SIESTA with TBtrans repeated 88 of our smaller junctions in PBEsol, on the same structures and by the same formula. Of those, 53 had a liner or residue, and 81 were drawn at random. It gave no result on 2 more. It hadn't finished 2 more. Our DFT code's whole resistance differed from SIESTA's by a median 1.9%, and by at most 17%.", "adhesion": "Works of adhesion missed our lab check, on 12 similar pairs, nearly all with Cu. Clean cells at 0 K differed from the measurements, most of which were made hot, by 99% of their size on average (10 too high).", "our_tests_of_these_stacks": "In 12 stacks, longer leads with refined k-points moved the resistance by under 4%, but by 9% through graphene. In eight, denser k-points moved the work by under 1%. The structure is far less sure. Nearly tied forms have differed twofold in resistance. In ten such joins a repeat of 1.6 to 2 times the area, with nearly the same amount, changed the resistance by a median 11% and by up to 33%. It changed the work by a median 11% and by up to 43%, except that the weakest join's doubled. Those changes include any misses of the searches. In 12 drawn at random, a search of twice the effort from another seed ended over 0.01 J/m² lower twice and higher twice, by up to 0.09 J/m² (about 4% of a typical work). ", "limits": "A join with foreign atoms is in the lowest form that was found with the conductors' faces free to rearrange, and not as a process would leave it. Leads of one conductor are aligned or twinned, so their clean join has no ordinary grain boundary and little or no resistance, whereas two conductors' has its own. The repeat is too small for wide islands. Semilocal functionals can make an oxide or a halide conduct too well."}, "layers_in_r²SCAN": {"lower RhAl": {"crystal": "CsCl type", "surface_cells": 5, "principal_strains_in_the_plane_percent": [0.0, 0.0], "strain_along_the_normal_percent": 0.0}, "F": {"atoms": {"F": 5}, "atoms_per_nm2": 8.0, "range_of_their_heights_A": 2.64}, "upper RhAl": {"crystal": "CsCl type", "surface_cells": 5, "principal_strains_in_the_plane_percent": [0.0, 0.0], "strain_along_the_normal_percent": 0.0, "least_angle_between_its_closest_rows_and_those_of_the_crystal_below_deg": 0}, "the_conductor's_atoms_at_the_join_beyond_two_perfect_faces": 4}, "resistance": {"by_method": {"r²SCAN": {"specific_resistance_fOhm_m2": 5.01, "conductance_per_fOhm_m2": 0.1347, "perfect_crystal's_ballistic_conductance_per_fOhm_m2": 0.414, "percent_of_channels_reflected": 67.5, "change_in_the_resistance_on_every_other_k_point_percent": 0.5}, "PBEsol": {"specific_resistance_fOhm_m2": 4.8, "conductance_per_fOhm_m2": 0.1393, "perfect_crystal's_ballistic_conductance_per_fOhm_m2": 0.421, "percent_of_channels_reflected": 66.9, "change_in_the_resistance_on_every_other_k_point_percent": 1.3}, "LAK": {"specific_resistance_fOhm_m2": 5.37, "conductance_per_fOhm_m2": 0.1273, "perfect_crystal's_ballistic_conductance_per_fOhm_m2": 0.403, "percent_of_channels_reflected": 68.4, "change_in_the_resistance_on_every_other_k_point_percent": -0.9}}, "range_across_methods_as_percent_of_their_mean": 11.3, "what_it_adds_to_a_via_of_10_by_10_nm_in_r²SCAN_ohm": 50.1}, "adhesion": {"the weakest cut": {"work_of_separation_J_m2": {"r²SCAN": 1.6, "PBEsol": 1.74, "RPBE": 0.96}, "F_atoms_on_each_half": {"lower": 5, "upper": 0}, "outer_layers_of_each_relaxed_half_ending_at_its_face": {"lower": "5 Al + 5 Rh / 3 Al + 2 Rh + 1 F / 4 F", "upper": "5 Al + 5 Rh / 5 Al + 5 Rh / 5 Rh + 4 Al"}, "work_functions_of_the_parted_faces_in_r²SCAN_eV": {"lower half": 5.28, "upper half": 4.66}}}, "other_low_forms": [{"r²SCAN_energy_over_the_given_form_J_m2": 0.042, "r²SCAN_specific_resistance_fOhm_m2": 4.82}, {"r²SCAN_energy_over_the_given_form_J_m2": 0.06, "r²SCAN_specific_resistance_fOhm_m2": 4.49}], "with_copper_for_comparison": {"Cu(111) | about 7.5 F atoms per nm² | Cu(111)": {"specific_resistance_fOhm_m2": {"r²SCAN": 1.11, "PBEsol": 1.05, "LAK": 1.14}, "work_of_separation_J_m2": {"r²SCAN": 1.47, "PBEsol": 1.47, "RPBE": 0.62}, "notes": ["On parting, 1 Cu of the leads moved by over 1 Å (up to 2.7), and the work includes whatever that rebuilding gains."]}}, "bonds_and_charges_in_r²SCAN": {"F": {"its_atoms": {"F": {"atoms": 5, "mean_bader_charge_e": -0.95}}, "their_neighbours": {"F-F": {"shortest_A": 2.33}, "F-Al": {"shortest_A": 1.75, "within_2.14_A": {"for_each_atom": 1.8, "mean_A": 1.81}}, "F-Rh": {"shortest_A": 2.23, "within_2.39_A": {"for_each_atom": 0.2, "mean_A": 2.23}}}, "the_leads'_atoms_within_its_range_of_heights": {"Al": {"atoms": 7, "mean_bader_charge_e": 2.09}, "Rh": {"atoms": 7, "mean_bader_charge_e": -1.64}}, "the_leads'_atoms_that_it_touches_beyond_that_range": {"Al": {"atoms": 2, "mean_bader_charge_e": 2.13}}}, "the leads' deeper relaxed planes": {"lower RhAl": {"Al": {"atoms": 9, "mean_bader_charge_e": 2.1}, "Rh": {"atoms": 10, "mean_bader_charge_e": -2.07}}, "upper RhAl": {"Rh": {"atoms": 10, "mean_bader_charge_e": -2.05}, "Al": {"atoms": 10, "mean_bader_charge_e": 2.15}}}, "net_bader_charge_e_per_nm2": {"F": -7.6}}, "notes": ["From the bottom up, the repeat's layers of atoms around the F are 5 Al + 5 Rh / 5 Al + 5 Rh / 4 Al + 3 Rh + 1 F / 2 F / 4 Rh + 3 Al + 2 F (over 0.7 Å) / 5 Al + 5 Rh / 5 Al + 5 Rh, with 2.1, 2.1, 0.9, 1.2, 2.2 and 2.1 Å between their mean heights. The plane there that the fewest bonds between the leads' atoms cross has 60% as many as in the lower crystal, counting a bond as fading from 2.66 to 2.97 Å.", "On parting, 2 Rh + 1 Al of the leads moved by over 1 Å (up to 3.2), and the work includes whatever that rebuilding gains."], "structure": {"about": "The relaxed slab. Its first 20 atoms and its next 20 are perfect crystal, which the lower and the upper lead continue.", "cell_A": [[7.2959, 0.0, 0.0], [2.432, 8.5983, 0.0], [0.0, 0.0, 35.0]], "atoms_A": [["Al", 7.296, 2.579, 8.606], ["Al", 2.432, 6.019, 8.606], ["Al", 2.432, 0.86, 8.606], ["Al", 4.864, 4.299, 8.606], ["Al", 7.296, 7.738, 8.606], ["Rh", 4.864, 1.72, 8.606], ["Rh", 7.296, 5.159, 8.606], ["Rh", 0.0, 0.0, 8.606], ["Rh", 2.432, 3.439, 8.606], ["Rh", 4.864, 6.879, 8.606], ["Al", 6.08, 0.86, 6.5], ["Al", 1.216, 4.299, 6.5], ["Al", 3.648, 7.738, 6.5], ["Al", 3.648, 2.579, 6.5], ["Al", 6.08, 6.019, 6.5], ["Rh", 3.648, 0.0, 6.5], ["Rh", 6.08, 3.439, 6.5], ["Rh", 8.512, 6.879, 6.5], ["Rh", 1.216, 1.72, 6.5], ["Rh", 3.648, 5.159, 6.5], ["Rh", 4.784, 6.925, 25.51], ["Rh", 4.784, 1.766, 25.51], ["Rh", 7.216, 5.205, 25.51], ["Rh", 7.216, 0.046, 25.51], ["Rh", 2.352, 3.486, 25.51], ["Al", 7.216, 7.785, 25.51], ["Al", 7.216, 2.626, 25.51], ["Al", 2.352, 6.065, 25.51], ["Al", 2.352, 0.906, 25.51], ["Al", 4.784, 4.346, 25.51], ["Rh", 3.568, 0.046, 27.616], ["Rh", 6.0, 3.486, 27.616], ["Rh", 8.432, 6.925, 27.616], ["Rh", 1.136, 1.766, 27.616], ["Rh", 3.568, 5.205, 27.616], ["Al", 6.0, 0.906, 27.616], ["Al", 8.432, 4.346, 27.616], ["Al", 3.568, 7.785, 27.616], ["Al", 3.568, 2.626, 27.616], ["Al", 6.0, 6.065, 27.616], ["Al", 3.432, 7.793, 15.165], ["Al", 4.355, 1.74, 15.142], ["Al", 6.002, 6.04, 14.921], ["Al", 7.272, 7.593, 17.125], ["Al", 1.233, 4.21, 14.913], ["Rh", 8.442, 6.699, 14.77], ["Rh", 2.367, 6.356, 17.04], ["Rh", 3.598, 5.182, 14.924], ["Rh", 6.066, 3.523, 14.895], ["Al", 2.431, 5.993, 12.791], ["Al", 2.447, 0.875, 12.932], ["Al", 4.829, 4.285, 12.835], ["Al", 7.295, 7.781, 12.818], ["Al", 7.312, 2.519, 12.929], ["Rh", 7.256, 5.152, 12.741], ["Rh", 2.468, 8.546, 12.785], ["Rh", 2.408, 3.453, 12.753], ["Rh", 4.855, 6.886, 12.825], ["Rh", 4.914, 1.746, 12.723], ["Al", 1.213, 4.289, 10.715], ["Al", 3.639, 7.738, 10.731], ["Al", 3.657, 2.581, 10.715], ["Al", 6.06, 6.025, 10.72], ["Al", 6.102, 0.851, 10.715], ["Rh", 6.092, 3.455, 10.665], ["Rh", 8.496, 6.864, 10.663], ["Rh", 1.221, 1.714, 10.717], ["Rh", 3.649, 5.166, 10.663], ["Rh", 3.638, 0.001, 10.713], ["Rh", 1.147, 1.799, 19.257], ["Rh", 3.567, 5.194, 19.262], ["Rh", 6.013, 8.587, 19.232], ["Rh", 5.961, 3.509, 19.248], ["Rh", 8.405, 6.89, 19.28], ["Al", 3.55, 2.59, 19.161], ["Al", 5.997, 6.029, 19.193], ["Al", 5.993, 0.898, 19.169], ["Al", 8.413, 4.341, 19.189], ["Al", 3.535, 7.825, 18.95], ["Rh", 2.367, 3.497, 21.367], ["Rh", 4.761, 6.913, 21.337], ["Rh", 4.779, 1.76, 21.3], ["Rh", 7.22, 5.207, 21.363], ["Rh", 7.217, 0.037, 21.289], ["Al", 4.788, 4.345, 21.299], ["Al", 7.187, 7.785, 21.293], ["Al", 7.225, 2.622, 21.273], ["Al", 2.36, 6.058, 21.305], ["Al", 2.346, 0.894, 21.264], ["Rh", 3.568, 5.206, 23.437], ["Rh", 3.568, 0.051, 23.407], ["Rh", 5.997, 3.476, 23.41], ["Rh", 8.435, 6.934, 23.417], ["Rh", 1.132, 1.757, 23.406], ["Al", 5.991, 6.069, 23.412], ["Al", 6.003, 0.902, 23.394], ["Al", 8.432, 4.342, 23.423], ["Al", 3.564, 7.786, 23.405], ["Al", 3.571, 2.62, 23.413], ["Al", 4.795, 4.293, 17.032], ["F", 3.667, 1.956, 16.734], ["Al", 7.422, 2.337, 16.754], ["Rh", 2.269, 3.641, 17.154], ["Rh", 4.901, 6.757, 17.065], ["F", 4.936, 0.127, 15.718], ["F", 0.662, 0.828, 15.881], ["Rh", 7.222, 5.085, 17.045], ["F", 6.134, 1.215, 17.389], ["F", 2.752, 0.969, 14.745]]}, "run_times": ["r²SCAN relaxation of a bulk crystal, in our DFT code (2 atoms): 7 s on 16 vCPUs (AMD EPYC).", "r²SCAN relaxation of the bulk crystals on their common plane lattice, in our DFT code (2 atoms): 12 s on 16 vCPUs (AMD EPYC).", "search for the stack's forms with the learned potentials PET-MAD-XS and PET-MAD, 10 runs (109 to 111 atoms): 1,080 to 2,937 s each on 16 vCPUs (AMD EPYC).", "r²SCAN relaxation of the stack, in our DFT code, 13 runs (107 to 111 atoms): 292 to 992 s each on 16 vCPUs (AMD EPYC, Intel Xeon).", "r²SCAN single point of a strained bulk crystal, in our DFT code (2 atoms): 18 s on 16 vCPUs (AMD EPYC).", "r²SCAN single point, in our DFT code, 3 runs (109 atoms): 810 to 2,000 s each on 32 vCPUs (AMD EPYC, AMD EPYC 9755, Intel Xeon).", "search for the weakest cut with the learned potentials PET-MAD-XS and PET-MAD, 2 runs (109 atoms): 392 to 628 s each on 16 vCPUs (AMD EPYC).", "r²SCAN relaxation of one of the parted halves, in our DFT code, 12 runs (48 to 61 atoms): 65 to 259 s each on 16 vCPUs (AMD EPYC, Intel Xeon).", "r²SCAN single point, in our DFT code, 2 runs (50 to 59 atoms): 929 to 1,886 s each on 16 vCPUs (Intel Xeon).", "PBEsol relaxation of a bulk crystal, in our DFT code (2 atoms): 17 s on 16 vCPUs (Intel Xeon).", "PBEsol single point, in our DFT code, 2 runs (50 to 59 atoms): 605 to 660 s each on 16 vCPUs (Intel Xeon).", "RPBE relaxation of a bulk crystal, in our DFT code (2 atoms): 37 s on 16 vCPUs (Intel Xeon).", "RPBE single point, in our DFT code, 2 runs (50 to 59 atoms): 245 to 412 s each on 16 vCPUs (AMD EPYC, Intel Xeon).", "PBEsol single point, in our DFT code (109 atoms): 363 s on 32 vCPUs (Intel Xeon).", "RPBE single point, in our DFT code (109 atoms): 475 s on 32 vCPUs (AMD EPYC).", "r²SCAN transmission in our DFT code, 3 runs (209 atoms): 85 to 113 s each on one H100.", "PBEsol transmission in our DFT code (209 atoms): 84 s on one H100.", "LAK transmission in our DFT code (209 atoms): 100 s on one H100."]}